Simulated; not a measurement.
{"formula": "CaH2", "space_group": "Pnma", "property": "Bader charges", "method": {"name": "r²SCAN, with Bader's analysis of the density", "program": "our DFT code", "known_error": "In our tests on over 100 crystals, our DFT code's and VASP's mean charges of an element differed by 0.01 e in the median, and by about 0.3 e at most, in perchlorates, where our DFT code's match a calculation with all the electrons."}, "notes": ["A Bader charge is not an oxidation state: in a salt it's usually smaller, and in an alloy it also counts how the atoms share the space.", "Our own script averages the atoms' charges, and gives any maximum of the density on a bond between two like atoms of a non-metal or metalloid to those atoms.", "The remaining notes are on the crystal's structure and ground state.", "The gap in r²SCAN is typically 20 to 30% too narrow, by our tests."], "caution": "The crystal's structure or ground state is in some doubt; see the notes after the results.", "values": {"mean_charges_e": {"Ca": 1.48, "H": -0.74}, "mean_basin_volumes_Å3": {"Ca": 13.3, "H": 11.1}}, "structure": {"cell": {"a": 5.888, "b": 3.555, "c": 6.759}, "sites": [["Ca", "4c", 0.2392, 0.25, 0.1111], ["H", "4c", 0.3557, 0.25, 0.4278], ["H", "4c", 0.4737, 0.25, 0.8238]], "relaxed_in": "r²SCAN", "starting_structure": "a measured one from the Crystallography Open Database"}, "ground_state": {"method": "r²SCAN", "program": "our DFT code", "energy_above_hull_meV_per_atom": 0, "magnetic_order": "none"}, "notes_on_the_results": {"notes": ["The remaining notes are on the crystal's structure and ground state.", "Only estimates put some other structures of this formula higher, so one may still be lower. They rest partly on a stored DFT result in VASP's r²SCAN, shifted by a fit to the scale of our DFT code's r²SCAN, and partly on a structure that a learned potential relaxed, and DFT didn't."]}, "run_times": {"this_property": ["Our DFT code, r²SCAN single point with Bader charges (12 atoms, 280 k-points): 7 s on 4 vCPUs (AMD EPYC)."]}}